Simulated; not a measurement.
{"formula": "LaSc3Ga4", "space_group": "Pmma", "property": "electric field gradients and quadrupole couplings", "method": {"name": "r²SCAN", "program": "dft", "known_error": "In our tests on 74 crystals, 83 quadrupole couplings of various elements lay typically 10% from the measured ones, and within 25% four times in five, though small ones can be far off."}, "notes": ["The gradients are for atoms at rest. Vzz is the tensor's principal value of largest size. A coupling is the size of eQVzz/h, for the isotope's tabulated quadrupole moment Q (Stone, IAEA, INDC(NDS)-0833, 2021). A site's number counts its element's sites in the structure's order."], "caution": "Some of these results are doubtful; see the notes after them.", "structure": {"cell": {"a": 9.786, "b": 6.648, "c": 5.097}, "sites": [["La", "2a", 0, 0, 0], ["Sc", "2b", 0, 0.5, 0], ["Sc", "2e", 0.25, 0, 0.4404], ["Sc", "2f", 0.25, 0.5, 0.3923], ["Ga", "4h", 0, 0.2833, 0.5], ["Ga", "4k", 0.25, 0.284, 0.8894]], "relaxed_in": "r²SCAN", "starting_structure": "a calculated one from the Alexandria database"}, "values": {"sites": {"La": {"Vzz_1e21_V_per_m2": 7.98, "asymmetry": 0.33, "isotope": "139La", "quadrupole_coupling_size_MHz": 39.8, "highest_NQR_line_MHz": 8.43}, "Sc1": {"Vzz_1e21_V_per_m2": -0.7, "asymmetry": 0.69, "isotope": "45Sc", "quadrupole_coupling_size_MHz": 3.73, "highest_NQR_line_MHz": 0.76}, "Sc2": {"Vzz_1e21_V_per_m2": -1.79, "asymmetry": 0.39, "isotope": "45Sc", "quadrupole_coupling_size_MHz": 9.54, "highest_NQR_line_MHz": 2.01}, "Sc3": {"Vzz_1e21_V_per_m2": -0.79, "asymmetry": 0.89, "isotope": "45Sc", "quadrupole_coupling_size_MHz": 4.19, "highest_NQR_line_MHz": 0.822}, "Ga1": {"Vzz_1e21_V_per_m2": -7.69, "asymmetry": 0.59, "Vzz_axis": "at 90° to its shortest bond (to Ga)", "isotope": "69Ga", "quadrupole_coupling_size_MHz": 31.8, "highest_NQR_line_MHz": 16.8}, "Ga2": {"Vzz_1e21_V_per_m2": 2.61, "asymmetry": 0.13, "Vzz_axis": "at 23° to its shortest bond (to Ga)", "isotope": "69Ga", "quadrupole_coupling_size_MHz": 10.8, "highest_NQR_line_MHz": 5.41}}}, "ground_state": {"method": "r²SCAN", "program": "dft", "energy_above_hull_meV_per_atom": 126, "magnetic_order": "none"}, "notes_on_the_results": {"notes": ["By Löwdin's projections, Ga1's p orbital along the axis of Vzz holds 0.95 electrons, and the two across it 0.73 each on average; Ga2's p orbital along the axis of Vzz holds 0.76 electrons, and the two across it 0.82 each on average. These counts move charge from anions to cations, so they compare only between sites with like neighbours, and to about 0.03 electron. In our tests such counts followed large changes of a gradient, but not always those of about 10%.", "At La, Sc1, Sc2 and Sc3, a coarser mesh of k-points may change the gradient by up to a quarter, or by 0.04 × 10²¹ V/m² where it is small.", "Where the asymmetry is near 1, Vzz's sign and axis say little."]}, "run_times": {"this_property": ["r²SCAN single point with electric field gradients, 2 runs (16 atoms): 16 s (280 k-points) and 38 s (600 k-points) on 16 vCPUs (Intel Xeon).", "r²SCAN single point (16 atoms, 280 k-points): 40 s on 16 vCPUs (Intel Xeon).", "Together these used 25 vCPU-minutes."]}}